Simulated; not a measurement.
{"formula": "Ca2Cu3Si5", "space_group": "Ibam", "property": "relaxed structure and formation energy", "method": {"name": "r²SCAN", "program": "dft", "known_error": "On alloys and other crystals with few anions or none in our tests, it missed measured formation enthalpies by 0.05 eV per atom and volumes by 1.5% on average. Its competing phases and elements may have used any of our builds. Put on one zero, their energies agreed within 0.13 meV per atom in nine of ten, but about one magnetic run in fifty ended in another state."}, "notes": ["A learned potential took the relaxation's first steps, and DFT finished it. No distortion of lower symmetry was looked for, except any that an order of spins or orbitals brings, so the crystal may be unstable against one.", "The hull is built from a list of measured and predicted phases of these elements, in the same method. Most of those were relaxed by a learned potential and then loosely by DFT, which in a few left the potential's cell as it was.", "In our tests the cohesive energies of 22 transition metals missed by 0.4 eV per atom on average, and a compound carries its elements' errors in proportion.", "The states at the Fermi level are averaged over about 0.1 eV.", "A label such as Cu1 counts that element's sites, in the structure's order.", "The formation energy is relative to fcc Ca, fcc Cu and diamond Si."], "values": {"formation_energy_eV_per_atom": -0.35, "energy_above_hull_meV_per_atom": 51, "cohesive_energy_eV_per_atom": 4.27, "band_gap_eV": 0.0, "states_at_fermi_level_per_eV_per_atom": 0.22, "unenhanced_sommerfeld_coefficient_mJ_per_K2_per_mol_of_atoms": 0.53, "density_g_per_cm3": 4.22, "volume_Å3_per_atom": 16.19, "magnetic_order": "none", "dimensions_of_bonding": 3, "is_polar": false, "nearest_neighbours_Å": {"Cu–Si": 2.35, "Ca–Si": 2.99}, "neighbours": {"Ca": "10 Si at 2.99 to 3.24 Å and 6 Cu at 3.05 to 3.26 Å", "Cu1": "6 Si (4 at 2.42 and 2 at 2.76 Å), 2 Cu at 2.82 Å and 4 Ca at 3.26 Å", "Cu2": "5 Si (1 at 2.35, 2 at 2.40 and 2 at 2.42 Å) and 4 Ca (1 at 3.05, 2 at 3.07 and 1 at 3.10 Å)", "Si1": "4 Cu at 2.42 Å, 4 Si (2 at 2.82 and 2 at 2.88 Å) and 4 Ca at 3.21 Å [distorted cuboctahedron]", "Si2": "3 Cu (2 at 2.40 and 1 at 2.76 Å), 5 Si (2 at 2.44, 2 at 2.82 and 1 at 2.88 Å) and 4 Ca at 3.24 Å [distorted cuboctahedron]", "Si3": "3 Cu (1 at 2.35 and 2 at 2.42 Å), 2 Si at 2.44 Å and 4 Ca (1 at 2.99, 2 at 3.05 and 1 at 3.07 Å)"}, "shortest_distances_of_other_pairs_Å": {"Ca–Ca": 3.98}, "lowest_mixture_of_other_formulas": [{"formula": "CaCu2Si2", "space_group": "I4/mmm", "share_of_atoms": 0.667, "formation_energy_eV_per_atom": -0.432, "structure_is_from": "the Materials Project"}, {"formula": "Ca2CuSi3", "space_group": "Fmmm", "share_of_atoms": 0.2, "formation_energy_eV_per_atom": -0.568, "structure_is_by_analogy": true}, {"formula": "Si", "share_of_atoms": 0.133}], "energy_above_that_mixture_meV_per_atom": 51}, "structure": {"cell": {"a": 10.187, "b": 11.263, "c": 5.645}, "sites": [["Ca", "8j", 0.2469, 0.3756, 0], ["Cu", "4a", 0, 0, 0.25], ["Cu", "8j", 0.1296, 0.6291, 0], ["Si", "4b", 0.5, 0, 0.25], ["Si", "8g", 0, 0.2447, 0.25], ["Si", "8j", 0.1395, 0.1206, 0]], "relaxed_in": "r²SCAN", "before_relaxation": {"source": "a calculated one from the Alexandria database", "space_group": "C2/c", "cell": {"a": 11.665, "b": 11.386, "c": 5.673, "beta": 118.43}, "sites": [["Ca", "8f", 0.2464, 0.1244, 0.2451], ["Cu", "4e", 0, 0.504, 0.25], ["Cu", "8f", 0.1301, 0.1297, 0.634], ["Si", "4e", 0, 0.003, 0.25], ["Si", "4e", 0, 0.2525, 0.25], ["Si", "4e", 0, 0.741, 0.25], ["Si", "8f", 0.1397, 0.38, 0.1442]]}}, "notes_on_the_results": {"notes": ["The crystal's relaxation began in space group C2/c with 20 atoms in the primitive cell, and ended within 0.03 Å of the higher symmetry of space group Ibam.", "No other structure of this formula was found to lie lower.", "No lower state came from starting with parallel spins.", "Its electrons could fill whole bands, but these overlap the next by at least 0.92 eV."]}, "run_times": {"relaxation_and_ground_state": ["The learned potential PET-MAD, first guess at the structure, which DFT may not use (20 atoms): 16 s on 4 vCPUs (AMD EPYC).", "r²SCAN single point, 2 runs (20 atoms): 30 s (144 k-points, light settings) and 40 s (32 k-points, spin-polarised) on 4 vCPUs (Intel Xeon).", "r²SCAN single point, 3 runs (20 atoms): from 7 s to 34 s (both of those: 144 k-points, spin-polarised, light settings) on 16 vCPUs, summing to 64 s.", "r²SCAN relaxation, 2 runs (20 atoms): 33 s (320 k-points, 4 steps) and 40 s (144 k-points, 9 steps) on 16 vCPUs (Intel Xeon).", "r²SCAN single point with band energies (20 atoms, 144 k-points, bands at 139 k-points): 36 s on 16 vCPUs (Intel Xeon).", "Together these used 52 vCPU-minutes."]}}